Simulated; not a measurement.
{"formula": "TiTaAuC", "space_group": "R3m", "property": "Bader charges", "method": {"name": "r²SCAN, with Bader's analysis of the density", "program": "our DFT code", "known_error": "In our tests on over 100 crystals, our DFT code's and VASP's mean charges of an element differed by 0.01 e in the median, and by about 0.3 e at most, in perchlorates, where our DFT code's match a calculation with all the electrons."}, "notes": ["A Bader charge is not an oxidation state: in a salt it's usually smaller, and in an alloy it also counts how the atoms share the space.", "Our own script averages the atoms' charges, and gives any maximum of the density on a bond between two like atoms of a non-metal or metalloid to those atoms.", "Electrons between the atoms, as in an electride, count as an atom's unless the density has a maximum there.", "The values leave out spin–orbit coupling."], "values": {"mean_charges_e": {"Ti": 1.54, "Ta": 1.59, "Au": -1.06, "C": -2.07}, "mean_basin_volumes_Å3": {"Ti": 9.7, "Ta": 12.8, "Au": 22.8, "C": 11.9}}, "structure": {"cell": {"a": 3.109, "c": 20.538}, "sites": [["Ti", "3a", 0, 0, 0], ["Ta", "3a", 0, 0, 0.2194], ["Au", "3a", 0, 0, 0.7752], ["C", "3a", 0, 0, 0.6102]], "relaxed_in": "r²SCAN", "starting_structure": "a calculated one from the Alexandria database"}, "ground_state": {"method": "r²SCAN", "program": "our DFT code", "energy_above_hull_meV_per_atom": 101, "magnetic_order": "none"}, "run_times": {"this_property": ["Our DFT code, r²SCAN single point with Bader charges (4 atoms, 4,624 k-points): 34 s on 4 vCPUs (AMD EPYC)."]}}